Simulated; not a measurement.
{"step": "Ti(N(CH3)2)2(HCl)(NH2)Cl* → Ti(N(CH3)2)2(NH2)Cl* + HCl*", "face": "TiN(100)", "about": "Part of a network of reactions for the thermal atomic layer deposition of TiN on itself. The slab was cut from the crystal at rev-vdW-DF2's lattice (a = 4.230 Å), and is 6.4 Å thick, with its lowest 50% of atoms held and N and Ti outermost. In rev-vdW-DF2 it had the lowest surface energy of 6 endings with the film's own formula, of 6 low-index faces that aren't polar, each in its smallest cell. In rev-vdW-DF2's tests of this slab with Cl, CO and an adatom, a finer k-mesh than the energies' moved an energy of adsorption by up to 0.03 eV (1.4%), a wider cell (where the site was the same) by 0.010 eV (0.5%), and more held layers by 0.12 eV (6.2%), where the percentages are of those energies' mean size. Its low work function can bring the program's warning of density in the vacuum, but 7.5 Å more vacuum moved the energies of NH₃, NH₂ and Br by under 0.001 eV (0.1% of their binding). Vibrations are taken on a rigid slab, so by the reduced mass the stretch of a bond to one of its N, other than H's, can be a quarter or more too low.", "method": "Plane-wave PAW DFT in our DFT code. rev-vdW-DF2 made the structures and vibrations, from starts that learned potentials proposed, and r²SCAN+rVV10, optB88-vdW and RPBE are single points on those structures. optB88-vdW is close kin to rev-vdW-DF2, so their agreement shows little, and RPBE has no dispersion, so it binds large fragments too weakly. A star marks what is adsorbed. Each fragment is alone in its cell on a clean face, where a film that grows is crowded and rough. Energies are electronic, with no zero-point energy unless they say so. The slab is Ti60N60, with its lowest 60 atoms held, in a cell of 1.34 nm² by 25 Å, with a dipole correction. Its k-mesh is 2×2 shifted for structures and 2×2 shifted for energies, which are extrapolated from a Gaussian smearing of 0.2 eV. Each energy had a search for lower electronic states. rev-vdW-DF2's also tested for a magnet, and the other methods have spin only where it found one. Wavenumbers are with the slab held still, so by the reduced mass the stretch of a bond to one of its atoms is too low, by up to about half where that atom is much the lighter. Reactants and products are each at their lowest found, and apart, from runs that aren't among those timed here. Atoms count as bonded within 1.22 times the sum of their covalent radii plus 0.1 Å, and hollows of different stacking aren't told apart.", "search": "The learned potential PET-MAD began 36 scans and 80 guesses with the bonds half made, and refined the lowest, which it also tried at 24 other places. Another learned potential climbed from 32 copies of the lowest tops. DFT tried 1 of the lowest paths, and a lower one may exist. Moves between sites and conformers are taken to be faster than the step. One calculator jumped between all these structures, which is the likely cause of any warning on its trajectory's energy.", "known_errors": ["Against 15 barriers of small molecules on Ru, Rh, Ir and NiAl, derived from measurements (three are those of functionals that match molecular beams, one of them RPBE), the mean absolute error was 0.41 eV (46% of the mean size) in rev-vdW-DF2, 0.50 (55%) in r²SCAN+rVV10, 0.35 (39%) in optB88-vdW and 0.16 (18%) in RPBE. On average rev-vdW-DF2 put the 7 from the gas 0.56 eV (77%) too low, the 5 splittings on the surface 0.29 eV (31%) too low and the 3 recombinations 0.28 eV (22%) too high. In rev-vdW-DF2, 29 differences between them of over 0.2 eV (0.87 on average) were 58% off, and 86% had the right sign. So rev-vdW-DF2 missed our pass mark (0.2 eV and 25%, with differences under 50% off and 85% right in sign). RPBE met it. Trends between faces are barely tested. No measured case had a halogen, a precursor or a large ligand, or was on Mo or a silicide.", "In all 26 whole reactions that were checked against tabulated enthalpies (of metal halides, carbonyls and RuO₄), all four methods put the way from the gaseous precursor to the film too far uphill, by a mean 1.6 to 1.9 eV a molecule (47% to 57% of the mean size). Their spread doesn't show this error, and how it's shared among the steps is unknown.", "A random 162 steps were searched again on PET-MAD alone, about three times as hard and from another seed. In rev-vdW-DF2 its top was over 0.1 eV lower (about 14% of a typical barrier) in 24, and that much higher in 11. Only 10 of the lower ones were converged saddles that lead to the products, and those were at most 0.5 eV lower.", "As a test of the program alone, VASP made r²SCAN+rVV10 single points on the same structures for 1099 steps of smaller fragments without spin. Its barriers differed from our DFT code's by a mean 0.004 eV (0.6% of their mean size), and by at most 0.03."], "outcome": "On the lowest proposed path DFT couldn't converge this step's saddle, so the barrier is only an estimate, which may be too high or too low. The top is no stationary point: DFT relaxed it with its reacting coordinates held where PET-MAD's path was highest, and with springs on any other bond within the adsorbate that was about to part. ", "in_rev-vdW-DF2": {"apart": {"Ti(N(CH3)2)2(HCl)(NH2)Cl*": "Ti to 1 N and 4 Ti; N to 1 Ti (×3); Cl to 1 Ti", "Ti(N(CH3)2)2(NH2)Cl*": "Ti to 1 N and 4 Ti; N to 1 Ti (×3); Cl to 1 Ti"}, "at_the_top": {"bonds_to_the_slab_Å": {"Ti1–N(s)": [1.93], "Ti1–Ti(s)": [2.93, 2.93, 2.94, 3.02], "N6–Ti(s)": [2.22], "N15–Ti(s)": [2.22], "Cl22–Ti(s)": [2.6], "N23–Ti(s)": [2.21]}, "own_bonds_Å": {"Ti1–N6": 2.19, "C2–N6": 1.47, "N6–C7": 1.48, "Ti1–N15": 2.2, "C11–N15": 1.47, "N15–C16": 1.48, "Cl20–H21": 1.3, "Ti1–Cl22": 2.42, "Ti1–N23": 2.05}, "bader_charge_e": -0.73, "bader_charges_e": {"Ti1": 1.78, "C2": 0.31, "N6": -1.15, "C7": 0.3, "C11": 0.31, "N15": -1.15, "C16": 0.3, "Cl20": -0.34, "Cl22": -0.69, "N23": -1.26}, "work_function_eV": {"clean": 3.18, "with_it": 3.63}, "d_band_centre_of_the_bonded_atoms_when_clean_eV": 0.79, "largest_move_of_a_slab_atom_Å": 0.18, "wavenumbers_cm-1": "5i 12 59 84 94 96 141 157 159 166 182 193 205 235 243 256 263 270 275 301 309 314 320 328 331 370 372 408 422 494 517 526 541 579 622 900 906 1007 1008 1061 1061 1082 1086 1109 1111 1187 1188 1363 1365 1393 1393 1422 1423 1439 1440 1442 1445 1452 1474 1523 2657 2829 2834 2836 2840 2888 2889 2896 2901 3018 3020 3065 3067 3398 3471", "structure_Å": "Ti1 0.00 0.00 1.99; C2 -2.49 -1.84 2.81; H3 -2.47 -1.67 3.90; H4 -2.98 -2.83 2.66; H5 -3.12 -1.09 2.33; N6 -1.13 -1.86 2.24; C7 -0.50 -3.06 2.83; H8 -1.12 -3.96 2.62; H9 0.50 -3.22 2.43; H10 -0.42 -2.97 3.93; C11 0.47 3.06 2.81; H12 1.11 3.96 2.66; H13 -0.49 3.27 2.34; H14 0.33 2.97 3.91; N15 1.12 1.87 2.24; C16 2.48 1.87 2.83; H17 2.44 1.76 3.93; H18 3.08 1.06 2.43; H19 2.98 2.84 2.62; Cl20 3.66 -0.96 5.79; H21 3.06 -1.05 4.63; Cl22 2.01 -1.22 2.55; N23 -1.74 1.05 2.21; H24 -1.71 1.99 2.62; H25 -2.56 0.59 2.62; Ti(s) -1.84 1.11 0.01; Ti(s) 1.15 1.85 0.02; Ti(s) -1.09 -1.87 0.02; Ti(s) 1.92 -1.14 -0.04; N(s) 0.04 -0.02 0.07"}}, "notes": ["HCl* has no energy, as it relaxed to Cl* + H*.", "Whatever has over nine atoms other than H is in a wider cell than the rest. Each energy is taken against its own cell's clean slab.", "In RPBE the top lies below the reactants or the products, so the barrier is only the rise to the higher of those."], "doubts": ["Some of these results are doubtful; see the notes after them."], "notes_on_the_results": {"doubts": ["No minimum was found for HCl on this face, so the barrier leaves out the products. With HCl as a gas they lie 0.37 eV above the reactants in rev-vdW-DF2, and 0.21 eV above this top, so freeing it takes at least that much more."]}, "run_times": ["a search for a fragment's poses with the learned potential PET-MAD (145 atoms): 1,251 s on 16 vCPUs (Intel Xeon).", "a search for a step's saddles with the learned potential PET-MAD (145 atoms): 4,686 s on 16 vCPUs (Intel Xeon).", "rev-vdW-DF2 search for a saddle and its ends in our DFT code, with the learned potential PET-MAD choosing the steps (145 atoms): 2,820 s on 16 vCPUs (Intel Xeon).", "rev-vdW-DF2 relaxation of a slab in our DFT code (120 atoms): 53 s on 16 vCPUs (AMD EPYC).", "rev-vdW-DF2 single point on a slab in our DFT code, with a search for lower electronic states, 3 runs (120 to 145 atoms): 85 to 949 s each on 16 vCPUs (AMD EPYC, Intel Xeon).", "r²SCAN+rVV10 single point on a slab in our DFT code, with a search for lower electronic states, 2 runs (120 to 145 atoms): 265 to 297 s each on 16 vCPUs (AMD EPYC, Intel Xeon).", "optB88-vdW single point on a slab in our DFT code, with a search for lower electronic states, 2 runs (120 to 145 atoms): 56 to 63 s each on 16 vCPUs (AMD EPYC).", "RPBE single point on a slab in our DFT code, with a search for lower electronic states, 2 runs (120 to 145 atoms): 40 to 45 s each on 16 vCPUs (AMD EPYC, Intel Xeon).", "searches for saddles and their ends with a learned potential, and not DFT (145 atoms): 35 s on one shared H100.", "rev-vdW-DF2 force constants of an adsorbate by finite differences in our DFT code, 5 runs (145 atoms): 691 to 1,884 s each on 16 vCPUs (AMD EPYC, Intel Xeon)."]}